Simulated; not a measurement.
{"formula": "Y4As3Se", "space_group": "I4/mmm", "property": "plasma frequency and Fermi velocity", "method": {"name": "r²SCAN", "program": "The DFT code and BoltzTraP2 26.3.1", "known_error": "In our tests on 28 metals, its plasma frequencies missed the measured ones by 13% in the median and were mostly too high, most of all in the magnets Fe and FeSn, at 1.7 and 2.6 times the measured."}, "notes": ["BoltzTraP2 interpolated the bands from 105 irreducible k-points. The sums over the Fermi surface are at 300 K, without spin–orbit coupling. The plasma frequency is Drude's, unscreened. All electrons are taken to have one mean free path λ, which isn't calculated. Correlations that make electrons heavier are left out."], "structure": {"cell": {"a": 5.805, "c": 11.609}, "sites": [["Y", "4c", 0, 0.5, 0], ["Y", "4e", 0, 0, 0.2453], ["As", "2a", 0, 0, 0], ["As", "4d", 0, 0.5, 0.25], ["Se", "2b", 0, 0, 0.5]], "relaxed_in": "r²SCAN", "starting_structure": "a calculated one from the Alexandria database"}, "values": {"plasma_frequency_eV": 3.81, "rms_fermi_velocity_1e5_m_per_s": 8.11, "resistivity_times_mean_free_path_1e-16_ohm_m2": 27.6, "lowest_plasma_frequency_eV": 3.67, "highest_plasma_frequency_eV": 3.88, "resistivity_times_mean_free_path_along_best_axis_1e-16_ohm_m2": 26.4, "resistivity_times_mean_free_path_along_worst_axis_1e-16_ohm_m2": 30.4}, "ground_state": {"method": "r²SCAN", "program": "dft", "energy_above_hull_meV_per_atom": 1, "magnetic_order": "none"}, "notes_on_the_results": {"notes": ["The plasma frequency is 3.88 eV in the ab plane and 3.67 along c, with a root mean square of 3.81. On their own k-mesh, these sums have 0.21 states per eV and atom at the Fermi level.", "The resistivity times λ is 26.4 × 10⁻¹⁶ Ω m² in the ab plane and 30.4 along c, with a harmonic mean of 27.6."]}, "run_times": {"this_property": ["r²SCAN single point with band energies, 3 runs (8 atoms, 245 k-points): from 12 s (bands at 105 k-points) to 48 s (bands at 320 k-points) on 4 vCPUs, summing to 80 s.", "BoltzTraP2, band interpolation and Boltzmann transport, 2 runs (8 atoms, 4 bands): 5 s (46 irreducible k-points) and 6 s (105 irreducible k-points) on 4 vCPUs (Intel Xeon).", "Together these used 6.1 vCPU-minutes."]}}